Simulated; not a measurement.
{"formula": "CuU3O10", "space_group": "P-1", "property": "Bader charges", "method": {"name": "r²SCAN+U (U = 3 eV on Cu), with Bader's analysis of the density", "program": "our DFT code", "known_error": "In our tests on over 100 crystals, our DFT code's and VASP's mean charges of an element differed by 0.01 e in the median, and by about 0.3 e at most, in perchlorates, where our DFT code's match a calculation with all the electrons."}, "notes": ["Sites are numbered by element in the order of the structure's list, and are given only where an element's atoms differ by 0.05 e or more.", "A Bader charge is not an oxidation state: in a salt it's usually smaller, and in an alloy it also counts how the atoms share the space.", "Our own script averages the atoms' charges, and gives any maximum of the density on a bond between two like atoms of a non-metal or metalloid to those atoms.", "The values leave out spin–orbit coupling.", "The remaining notes are on the crystal's structure and ground state.", "In our tests on ten oxides and oxychlorides of divalent Cu, the gap in r²SCAN with a U missed measured ones by 0.4 eV on average, and was from 1.0 too narrow to 0.4 too wide.", "With spin–orbit coupling a gap in r²SCAN+U is usually too narrow, so it needn't be nearer the real one than the gap without.", "r²SCAN+U can choose the wrong magnetic order, or give one to a crystal that really has none."], "values": {"mean_charges_e": {"Cu": 1.34, "U": 3.04, "O": -1.05}, "charges_of_unlike_sites_e": {"O1": -1.07, "O2": -0.91, "O3": -1.09, "O4": -1.04, "O5": -1.11}, "mean_basin_volumes_Å3": {"Cu": 9.6, "U": 14.6, "O": 15.3}}, "structure": {"cell": {"a": 5.609, "b": 5.625, "c": 7.596, "alpha": 70.97, "beta": 70, "gamma": 70.7}, "sites": [["Cu", "1a", 0, 0, 0], ["U", "1b", 0, 0, 0.5], ["U", "2i", 0.4553, 0.5437, 0.7699], ["O", "2i", 0.0832, 0.9265, 0.7479], ["O", "2i", 0.2392, 0.3293, 0.8616], ["O", "2i", 0.2911, 0.6875, 0.4681], ["O", "2i", 0.3136, 0.2356, 0.352], ["O", "2i", 0.3073, 0.7011, 0.0356]], "relaxed_in": "r²SCAN+U (U = 3 eV on Cu)", "starting_structure": "a calculated one from the Materials Project"}, "ground_state": {"method": "r²SCAN+U", "program": "our DFT code", "energy_above_hull_meV_per_atom": 0, "magnetic_order": "antiferromagnetic"}, "run_times": {"this_property": ["Our DFT code, r²SCAN+U single point with Bader charges (28 atoms, 112 k-points, spin-polarised): 2.5 min on 16 vCPUs (AMD EPYC)."]}}